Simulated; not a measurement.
{"formula": "ThSc2", "space_group": "R-3m", "property": "relaxed structure and formation energy", "method": {"name": "r²SCAN", "program": "our DFT code", "known_error": "On alloys and other crystals with few anions or none in our tests, it missed measured formation enthalpies by 0.05 eV per atom and volumes by 1.5% on average. Its competing phases and elements may have used any of our builds. Put on one zero, their energies agreed within 0.13 meV per atom in nine of ten, but about one magnetic run in fifty ended in another state."}, "notes": ["A learned potential took the relaxation's first steps, and DFT finished it. No distortion of lower symmetry was looked for, except any that an order of spins or orbitals brings, so the crystal may be unstable against one.", "The values with spin–orbit coupling rest on a further run, with no atom moved. All the others leave it out. In our tests on ThN and ThTe, the coupling raised the formation energy by 0.01 eV per atom in our DFT code, but by 0.06 and 0.03 in VASP.", "The hull is built from a list of measured and predicted phases of these elements, in the same method. Most of those were relaxed by a learned potential and then loosely by DFT, which in a few left the potential's cell as it was.", "In our tests the cohesive energies of 22 transition metals missed by 0.4 eV per atom on average, and a compound carries its elements' errors in proportion.", "In our tests the cohesive energies of Th to Cm missed by up to 1 eV per atom.", "The states at the Fermi level are averaged over about 0.1 eV.", "The formation energy is relative to fcc Th and hcp Sc (ferromagnetic in r²SCAN, unlike the real metal; the moments lower that metal by about 40 meV per Sc atom).", "Thorium has no stable isotope, so this crystal is radioactive."], "structure": {"cell": {"a": 3.44, "c": 23.791}, "sites": [["Th", "3a", 0, 0, 0], ["Sc", "6c", 0, 0, 0.2207]], "relaxed_in": "r²SCAN", "before_relaxation": {"source": "a calculated one, made by putting other elements into a structure from the Materials Project or the Crystallography Open Database and relaxing it with the learned potential PET-OMat", "space_group": "R-3m", "cell": {"a": 3.436, "c": 23.83}, "sites": [["Th", "3a", 0, 0, 0], ["Sc", "6c", 0, 0, 0.2205]]}}, "values": {"formation_energy_eV_per_atom": 0.031, "energy_above_hull_meV_per_atom": 31, "cohesive_energy_eV_per_atom": 4.63, "band_gap_eV": 0.0, "states_at_fermi_level_per_eV_per_atom": 1.34, "unenhanced_sommerfeld_coefficient_mJ_per_K2_per_mol_of_atoms": 3.16, "density_g_per_cm3": 6.58, "volume_Å3_per_atom": 27.09, "magnetic_order": "none", "formation_energy_with_spin_orbit_eV_per_atom": 0.03, "band_gap_with_spin_orbit_eV": 0.0, "states_at_fermi_level_with_spin_orbit_per_eV_per_atom": 1.39, "dimensions_of_bonding": 3, "is_polar": false, "nearest_neighbours_Å": {"Sc–Sc": 3.25, "Th–Sc": 3.34}, "neighbours": {"Th": "6 Sc at 3.34 Å and 6 Th at 3.44 Å [cuboctahedron]", "Sc": "9 Sc (3 at 3.25 and 6 at 3.44 Å) and 3 Th at 3.34 Å [anticuboctahedron]"}, "lowest_mixture_of_other_formulas": [{"formula": "Sc", "share_of_atoms": 0.667}, {"formula": "Th", "share_of_atoms": 0.333}], "energy_above_that_mixture_meV_per_atom": 31}, "notes_on_the_results": {"notes": ["Another structure of this formula, one built by analogy with a form of Sc₂Zr, in space group C2/m, lies 22 meV per atom above the crystal.", "No lower state came from starting with parallel or opposed spins. The first, coarse run had moments, which died in the relaxation."]}, "run_times": {"relaxation_and_ground_state": ["Our DFT code, r²SCAN single point, 15 runs: from 4 s (3 atoms, 121 k-points, spin-polarised) to 20 s (6 atoms, 200 k-points, spin-polarised, light settings) on 4 vCPUs, summing to 2.9 min.", "Our DFT code, r²SCAN relaxation, 3 runs (3 atoms): from 23 s (578 k-points, spin-polarised, 6 steps) to 33 s (3,200 k-points, 5 steps) on 4 vCPUs (Intel Xeon 6975P-C), summing to 80 s.", "Our DFT code, r²SCAN single point with band energies (3 atoms, 675 k-points, bands at 267 k-points): 15 s on 4 vCPUs (Intel Xeon Platinum 8488C).", "Our DFT code, r²SCAN single point with density of states (3 atoms, 2,000 k-points): 10 s on 4 vCPUs (AMD EPYC).", "Our DFT code, r²SCAN+SOC single point with density of states (3 atoms, 2,000 k-points): 37 s on 4 vCPUs (AMD EPYC).", "Together these used 21 vCPU-minutes."]}}